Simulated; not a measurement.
{"series": "Guests making the same hops into vacancies of amorphous Mo₂C, in which only the guest changes", "guest": "K", "host": "amorphous Mo₂C", "what": "One K atom on a site of Mo, hopping into a vacancy of that site's element beside it. A real glass needn't diffuse by vacancies, which can close up, above all when it's warm.", "method": "Plane-wave PAW DFT in our DFT code, in neutral cells at the host's own lattice, with a Gaussian smearing of 0.1 eV and no vibrational terms. r²SCAN relaxed the atoms to about 0.025 eV/Å, and ran climbing-image elastic bands to 0.06, at the one k-point (¼, ¼, ¼) and without the program's default test that a top has only one unstable direction. Its energies are single points with a search for lower electronic states, on a shifted 2×2×2 mesh, with a smooth cutoff centred on 510 eV, and are extrapolated to no smearing. PBEsol and RPBE have the same structures, scaled to the host's volume in that functional, with no relaxation or search of their own, so a very low barrier can come out negative. They start from r²SCAN's state, or for a foreign guest from V to Ni afresh, with a moment on it.", "search": "The learned potential PET-MAD-S 1.6 tried 24 random vacancies, each with up to three of its nearest like atoms. 24 stayed open at both ends of a hop with a barrier, and each took its easiest such hop. r²SCAN ran 12 of them for the host's own atom, and these are among those that it confirmed. So they aren't a fair sample of all its sites, and probably favour that atom over a guest. A guest starts from that atom's band. The potential also relaxed three bowed paths for it, and r²SCAN ran the lowest that went another way, if that was about as low. Other neighbours' hops, and the vacancy's way back round the guest, weren't tried.", "definitions": "The substitution energy is that of exchanging a host atom for the guest, with both elements as reservoirs. It and the binding count from any lower state to which the host relaxed once its atom was put back (host_settled_by_eV). A vacancy's formation energy is against its own element too. The binding is positive where the guest makes the vacancy cheaper to form. The barrier is the path's top over its start. The activation over the host's own atom is the guest's barrier, less that atom's on the same hop and less the binding. An element's reference is its crystal, relaxed in each functional: body-centred cubic K; body-centred cubic Mo. A rate is (kT/h) exp(−barrier/kT), with that prefactor assumed, for a guest that is already at the start. It ignores the hop back, and so is no rate of diffusion. Neighbours lie within 0.45 Å of the sum of the two covalent radii. Charges and volumes are Bader's, and are null where the program warned of unstable basins at or beside the guest, and for Be, whose charges proved erratic. Moments are Hirshfeld's, and in a host that is otherwise no magnet a small one on the cell alone may be an artefact. atoms_near lists those within 3.6 Å of the guest, by their x, y and z from it in Å. band is at the one k-point, and gives each image's distance of the guest from its start in Å, and its energy in eV. Of the other bands, an unfinished one was usually stopped as too high, so its top is no saddle, and one to no well ends under 0.05 eV below its top. band's_warnings are the program's own codes. estimated_change_at_a_relaxed_volume_eV comes from the pressures and the bulk modulus, and isn't included in any value.", "lab_check": "This sort of host hasn't been checked. In metallic glasses, changes between guests in the main method's mean activation over the host's own atom missed those in measured activation energies of diffusion by 105% of their size.", "known_errors": "Sites differ, and one guest's barriers in one host scatter by a median 60% of their mean. A missed path leaves a barrier too high. Twice as many bowed paths from another seed moved 48 barriers by a mean of 0.000 eV (0.0% of their mean size). Going from the one k-point to the mesh moved 1309 barriers of voids and vacancies by a mean of 0.05 eV (5% of their mean size), and a 3×3×3 mesh then moved 16 voids' barriers by a mean of 0.02 eV (1% of their mean size). VASP's r²SCAN, on the same structures, differed from 23 barriers by a mean of 0.005 eV (0.5% of their mean size). The test of a top's order left 13 voids' barriers unchanged, 12 of them in metallic glasses. Three more, in trial cells of nitrides, gave no comparison, as the repeat found a lower start. No larger cell was tried.", "the_host": {"cells": "3 periodic cells with no surface, chosen from four or five for a low energy and no strong Bragg peak, though so small a cell can be partly ordered or demixed. Learned potentials quenched them from the melt (NEP89, under 1 GPa, at about 40 and 200 K/ps). The learned PET-MAD-S 1.6 annealed each briefly and kept whichever of 470 or more local disturbances, swaps of unlike atoms among them, lowered it, and r²SCAN relaxed it to about zero stress. Such a glass can still settle further, and a deposited film can be more porous, less pure or crystalline.", "atoms_in_a_cell": {"C": 36, "Mo": 72}, "in_r²SCAN_without_spin": {"density_g_cm3": 9.02, "one_cell's_rough_bulk_modulus_GPa": 280, "states_at_the_Fermi_level_per_eV_and_atom": 0.53, "mean_Bader_charges_e": {"C": -1.48, "Mo": 0.74}}}, "over_the_hops": {"on_Mo_sites": {"substitution_energy_eV": {"count": 4, "mean": {"r²SCAN": 5.06, "PBEsol": 5.19, "RPBE": 5.4}, "r²SCAN's_range": [4.01, 5.51], "r²SCAN's_standard_error": 0.35, "methods'_agreement_beyond_0.05_eV": {"on_each_member's_sign": {"agree": 4, "disagree": 0}, "on_each_pair's_order": {"agree": 4, "disagree": 1, "too_close_to_tell": 1}}}, "binding_to_the_vacancy_eV": null, "barrier_eV": null, "activation_over_the_host's_own_atom_eV": null}}, "hops": [{"hop": 1, "cell": 1, "between_sites_of": "Mo", "no_barrier": "From both sites the guest relaxed to within 1 Å of one place, so it makes no hop between them.", "no_binding": "The guest's places with and without the vacancy are 2.1 Å apart, so the difference between two sites would count as binding.", "doubts": ["At the start, the guest lies over 1 Å from its place in the hop of the host's own atom."], "substitution_energy_eV": {"r²SCAN": 5.51, "PBEsol": 5.43, "RPBE": 5.73}, "barrier_of_the_host's_own_atom_eV": {"r²SCAN": 0.32, "PBEsol": 0.25, "RPBE": 0.34}, "vacancy's_formation_energy_with_no_guest_eV": {"r²SCAN": 1.56, "PBEsol": 1.97, "RPBE": 1.5}, "in_r²SCAN": {"with_no_vacancy": {"distance_from_the_site_Å": 0.3, "neighbours": {"C": {"count": 2, "shortest_Å": 2.61, "mean_Å": 2.62}, "Mo": {"count": 13, "shortest_Å": 2.65, "mean_Å": 3.17}}, "charge_e": 0.44, "volume_Å³": 12.9, "moment_μB": 0.0}, "at_the_start": {"neighbours": {"C": {"count": 5, "shortest_Å": 2.49, "mean_Å": 2.77}, "Mo": {"count": 15, "shortest_Å": 2.6, "mean_Å": 3.34}}, "charge_e": 0.62, "volume_Å³": 13.9, "moment_μB": 0.0, "atoms_near": "C 2.15 0.02 1.25; C -0.39 1.94 -1.64; Mo -1.46 -1.81 1.16; C -1.84 1.71 1.19; C -1.16 -2.38 -0.97; Mo 1.19 0.86 -2.67; Mo -0.42 -1.49 -2.77; C -0.18 -1.40 2.85; Mo -1.86 0.90 -2.51; Mo 0.88 3.11 -0.56; Mo 1.69 -2.18 1.82; Mo 1.15 0.24 3.14; Mo -1.72 0.46 2.86; Mo 3.09 1.20 -0.62; Mo -3.36 0.40 0.62; Mo 2.27 2.11 1.68; Mo -1.94 2.91 -0.45; Mo -0.42 2.87 2.12"}}}, {"hop": 2, "cell": 1, "between_sites_of": "Mo", "no_barrier": "From both sites the guest relaxed to within 1 Å of one place, so it makes no hop between them.", "no_binding": "The guest's places with and without the vacancy are 1.8 Å apart, so the difference between two sites might count as binding.", "doubts": ["At the start, the guest lies over 1 Å from its place in the hop of the host's own atom."], "substitution_energy_eV": {"r²SCAN": 5.23, "PBEsol": 5.49, "RPBE": 5.64}, "barrier_of_the_host's_own_atom_eV": {"r²SCAN": 1.57, "PBEsol": 1.57, "RPBE": 1.57}, "vacancy's_formation_energy_with_no_guest_eV": {"r²SCAN": 2.3, "PBEsol": 2.8, "RPBE": 2.22}, "in_r²SCAN": {"with_no_vacancy": {"distance_from_the_site_Å": 0.3, "neighbours": {"C": {"count": 5, "shortest_Å": 2.48, "mean_Å": 2.74}, "Mo": {"count": 12, "shortest_Å": 2.78, "mean_Å": 3.08}}, "charge_e": 0.53, "volume_Å³": 12.7, "moment_μB": 0.0}, "at_the_start": {"neighbours": {"C": {"count": 5, "shortest_Å": 2.49, "mean_Å": 2.74}, "Mo": {"count": 14, "shortest_Å": 2.87, "mean_Å": 3.38}}, "charge_e": 0.64, "volume_Å³": 14.3, "moment_μB": 0.0, "atoms_near": "C -2.12 1.16 0.60; C 2.12 1.42 0.30; C -0.94 -2.12 -1.11; C -0.88 0.95 -2.56; Mo 2.57 -0.46 1.19; Mo 1.35 -2.39 -1.09; Mo 1.13 1.85 2.05; Mo -2.78 -1.12 -0.41; Mo -1.08 -1.10 -2.84; C 1.38 -1.22 2.66; Mo -2.57 1.50 -1.46; Mo -1.74 1.11 2.60; C 3.07 -1.25 -0.72; Mo 2.94 1.02 -1.57; Mo -1.23 -3.31 0.61; Mo 1.45 3.24 -0.47; Mo -1.36 3.27 0.61"}}}, {"hop": 3, "cell": 2, "between_sites_of": "Mo", "no_barrier": "From both sites the guest relaxed to within 1 Å of one place, so it makes no hop between them.", "no_binding": "The guest's places with and without the vacancy are 1.6 Å apart, so the difference between two sites might count as binding.", "doubts": ["At the start, the guest lies over 1 Å from its place in the hop of the host's own atom."], "substitution_energy_eV": {"r²SCAN": 4.01, "PBEsol": 4.29, "RPBE": 4.43}, "barrier_of_the_host's_own_atom_eV": {"r²SCAN": 0.85, "PBEsol": 0.68, "RPBE": 0.78}, "vacancy's_formation_energy_with_no_guest_eV": {"r²SCAN": 2.46, "PBEsol": 2.88, "RPBE": 2.36}, "in_r²SCAN": {"with_no_vacancy": {"distance_from_the_site_Å": 0.3, "neighbours": {"C": {"count": 4, "shortest_Å": 2.51, "mean_Å": 2.78}, "Mo": {"count": 12, "shortest_Å": 2.69, "mean_Å": 3.12}}, "charge_e": 0.53, "volume_Å³": 13.2, "moment_μB": 0.0}, "at_the_start": {"neighbours": {"C": {"count": 5, "shortest_Å": 2.65, "mean_Å": 2.87}, "Mo": {"count": 14, "shortest_Å": 2.77, "mean_Å": 3.36}}, "charge_e": 0.61, "volume_Å³": 14.4, "moment_μB": 0.0, "atoms_near": "C -2.61 0.42 -0.16; Mo 2.60 -0.67 0.70; C 0.07 -2.48 -1.28; Mo -1.60 1.78 -1.47; C -1.21 -0.06 -2.54; Mo -2.05 1.12 1.68; C 0.56 2.23 -1.92; Mo 0.65 -2.90 0.72; Mo 2.47 1.20 -1.37; C 2.55 1.47 0.97; Mo -0.75 -0.88 2.98; Mo 1.93 -1.74 -1.97; C -0.13 1.21 3.21; Mo 0.49 0.78 -3.36; Mo 1.89 0.64 2.96"}}}, {"hop": 4, "cell": 3, "between_sites_of": "Mo", "no_barrier": "From both sites the guest relaxed to within 1 Å of one place, so it makes no hop between them.", "no_binding": "The guest's places with and without the vacancy are 2.6 Å apart, so the difference between two sites would count as binding.", "doubts": ["At the start, the guest lies over 1 Å from its place in the hop of the host's own atom."], "substitution_energy_eV": {"r²SCAN": 5.48, "PBEsol": 5.55, "RPBE": 5.8}, "barrier_of_the_host's_own_atom_eV": {"r²SCAN": 0.75, "PBEsol": 0.71, "RPBE": 0.61}, "vacancy's_formation_energy_with_no_guest_eV": {"r²SCAN": 1.33, "PBEsol": 1.71, "RPBE": 1.27}, "in_r²SCAN": {"with_no_vacancy": {"distance_from_the_site_Å": 0.2, "neighbours": {"C": {"count": 3, "shortest_Å": 2.5, "mean_Å": 2.57}, "Mo": {"count": 11, "shortest_Å": 2.58, "mean_Å": 2.97}}, "charge_e": 0.44, "volume_Å³": 12.2, "moment_μB": 0.0}, "at_the_start": {"neighbours": {"C": {"count": 5, "shortest_Å": 2.42, "mean_Å": 2.76}, "Mo": {"count": 12, "shortest_Å": 2.73, "mean_Å": 3.21}}, "charge_e": 0.56, "volume_Å³": 13.4, "moment_μB": 0.0, "atoms_near": "C -2.39 -0.20 0.30; C 0.13 1.57 -2.06; Mo 1.49 2.22 -0.54; C 1.84 -1.07 1.73; Mo -1.50 0.07 2.37; Mo 1.49 -0.13 -2.40; C 2.73 0.39 -0.62; Mo 2.48 -1.75 -0.24; Mo -2.38 1.91 0.25; Mo 0.30 -2.43 1.86; Mo -0.12 -2.69 -1.66; C -1.22 2.20 1.98; Mo -2.30 -2.24 0.37; Mo 0.85 1.87 2.59; Mo 2.94 0.72 1.54; C -0.58 -3.45 0.29"}}}], "run_times": ["r²SCAN relaxations and elastic bands in our DFT code, for a hop into a vacancy, 4 runs (107 atoms): 26 to 34 s each on one H200.", "searches for lower electronic states, and single points in r²SCAN, PBEsol and RPBE, in our DFT code, 5 runs (107 to 108 atoms): 27 to 96 s each on one H200.", "a search for paths on the learned potential PET-MAD-S 1.6, 4 runs (107 atoms): 32 to 527 s each on 4 vCPUs (AMD EPYC).", "r²SCAN relaxations and elastic bands in our DFT code, for a hop into a vacancy, 4 runs (107 atoms): 15 to 20 s each on one H100.", "searches for lower electronic states, and single points in r²SCAN, PBEsol and RPBE, in our DFT code, 10 runs (107 to 108 atoms): 28 to 35 s each on one H100.", "r²SCAN relaxations in our DFT code, of a guest on the host's site, 4 runs (108 atoms): 151 to 262 s each on 8 vCPUs (AMD EPYC 9755).", "r²SCAN relaxation of an element's crystal in our DFT code, 2 runs (1 atoms): 8 to 9 s each on 8 vCPUs (AMD EPYC).", "PBEsol relaxation of an element's crystal in our DFT code, 2 runs (1 atoms): 7 s each on 8 vCPUs (AMD EPYC).", "RPBE relaxation of an element's crystal in our DFT code, 2 runs (1 atoms): 6 to 8 s each on 8 vCPUs (AMD EPYC)."]}